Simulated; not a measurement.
{"material": "Pt on CdS(10-10)", "family": "semiconductors under one contact", "design": {"semiconductor": "CdS", "face": "(10-10)", "contact": "Pt"}, "name": "Pt on CdS(10-10)", "semiconductor": "CdS", "semiconductor_face": "(10-10)", "contact": "Pt", "contact_structure": "fcc", "contact_space_group": "Fm-3m", "spin": "none, so any magnetic order is left out", "terminating_element": null, "segregated_element": null, "method": "Periodic cells of alternating semiconductor and contact, each with two interfaces and its own orientation of the contact, which takes the strain. The learned potential PET-MAD chose each cell's endings and arrangement. Our DFT code then relaxed all but the semiconductor's middle in r²SCAN (PAW, 480 eV). A barrier joins r²SCAN's Fermi level to the bulk's HSE06 band edges through the electrostatic potential in that middle, with spin–orbit coupling in the valence edge. It and the interface energy are means of the cell's two interfaces. The interface energy is against the bulk semiconductor and the strained contact, whose strain energy is the learned potential's, at the chemical potentials given, which are in the middle of any range that is left free, and against the pure element for any added atoms. That with no reservoir has each cell at the potentials that favour it least, of those that the two crystals allow. A relaxation has settled once its forces are under 0.12 eV/Å and the next step promises under 0.03 eV, or once they are under 0.35 eV/Å and two steps have gained under 0.03 eV.", "check_against_measurements": {"summary": "The calculated electron barriers were compared with 84 published values, for cleanly laid metals and a few silicides on 16 semiconductors, and their difference between two semiconductors under one contact was 0.42 eV off (root mean square), or 0.38 eV without two partly finished cases. Diamond, SiC, GaN and ZnO were then set aside, as their barriers had been 0.6 to 1.2 eV off in separate checks of changing the contact, and on the other eleven it was 0.30 eV off, against 0.58 eV for predicting none, with barriers that were 0.16 eV too low on average, and nearly 0.4 eV on ZnS, ZnTe and CdTe. The difference between two contacts on one III–V crystal was worse than predicting none, and so was that between two nitrides or other such compounds on Si or Ge. On Ge, counting a later comparison, six of the seven contacts that were calculated under 0.35 eV measure 0.49 to 0.60. The ordered alloys, InAs, GaSb, AlSb, AlP, BP, BAs, BeTe, CdSe, the polar faces of CdS, compound contacts on any of these but Si and Ge, hole barriers, interface energies and the effect of changing the face are unchecked.", "properties": {"electron barrier": {"bar": "missed, with an error in a change of 0.42 eV, against a bar of 0.40 and 1.50 for predicting no change, once two partly finished cases are counted", "least_change_taken_as_resolved": "0.45 eV"}}, "failed": {"a barrier's change between two contacts on one III–V crystal": "an error in a change of 0.22 eV, against a bar of 0.40 and 0.17 for predicting no change", "a barrier's change between two nitrides or other such compounds on Si or Ge": "an error in a change of 0.36 eV, against a bar of 0.40 and 0.26 for predicting no change"}}, "notes": ["every interface is clean and at 0 K; the search lets the outer 3 to 4 Å of each crystal mix, which for a reactive metal can take up most or all of the contact, as that may be only 11 Å thick", "the search is short and can miss the lowest arrangement, and the barriers have no image lowering or band bending", "the k-mesh is shifted to leave out the zone's centre, so states at a band's very edge aren't sampled; a negative barrier means that the Fermi level lies in the band, and its size is rough", "VASP supplied the band edges' small steps from the k-mesh to the true extrema, and the spin–orbit shift"], "caution": "Some of these results are doubtful; see the notes after them.", "electron_barrier_eV": 0.45, "hole_barrier_eV": 1.71, "hse06_band_gap_eV": 2.16, "interface_energy_J_per_m2": 0.75, "interface_energy_with_no_reservoir_J_per_m2": 0.81, "values_are": "means over the cells", "cells_without_a_result": 0, "barrier_standard_error_eV": 0.12, "barrier_standard_error_is": "from the difference between a cell's two interfaces", "chemical_potentials_against_the_elements_eV": {"Cd": -0.81, "S": -0.81, "Pt": 0.0}, "cells": [{"contact_face": "(100)", "contact_strains_percent": [-0.2, -2.7], "area_angstrom2": 113.1, "formula": "Cd64Pt106S66", "electron_barrier_eV": 0.34, "hole_barrier_eV": 1.83, "interface_energy_J_per_m2": 0.81, "rough_electron_barriers_at_the_semiconductors_upper_and_lower_faces_from_the_field_in_its_middle_eV": [0.15, 0.52], "k_mesh": [4, 2, 1], "largest_force_eV_per_angstrom": 0.045, "relaxation_settled": true, "thickest_mixed_layer_angstrom": 0.8, "contact_atoms": 106, "contact_atoms_over_3.6_angstrom_from_the_semiconductors": 72, "structure_from_the_learned_potential": {"lattice_angstrom": [[8.341, 0.0, 0.0], [0.0, 13.555, 0.0], [2.415, -6.273, 43.297]], "species": ["Pt", "Pt", "Pt", "Pt", "Pt", "Pt", "Pt", "Pt", "Pt", "Pt", "Pt", "Pt", "Pt", "Pt", "Pt", "Pt", "Pt", "Pt", "Pt", "Pt", "Pt", "Pt", "Pt", "Pt", "Pt", "Pt", "Pt", "Pt", "Pt", "S", "S", "S", "Pt", "S", "S", "Cd", "Cd", "Cd", "Cd", "Pt", "Cd", "Cd", "S", "S", "S", "S", "Cd", "Cd", "S", "S", "Cd", "Cd", "S", "Cd", "S", "Cd", "Cd", "Cd", "S", "S", "S", "Cd", "Cd", "S", "Cd", "S", "Cd", "S", "Cd", "S", "Cd", "S", "Cd", "S", "Cd", "S", "Cd", "S", "Cd", "S", "Cd", "S", "Cd", "S", "Cd", "S", "Cd", "S", "Cd", "S", "Cd", "S", "Cd", "S", "Cd", "S", "Cd", "S", "Cd", "S", "Cd", "S", "Cd", "S", "Cd", "S", "Cd", "S", "Cd", "S", "Cd", "S", "Cd", "S", "Cd", "S", "Cd", "S", "Cd", "S", "Cd", "S", "Cd", "S", "Cd", "S", "Cd", "S", "S", "S", "Cd", "S", "Cd", "S", "Cd", "Cd", "Cd", "Cd", "Cd", "S", "Cd", "S", "S", "S", "S", "Cd", "S", "S", "Cd", "S", "Cd", "Cd", "Cd", "Cd", "Cd", "Cd", "S", "S", "S", "S", "S", "Pt", "Pt", "Pt", "Pt", "Pt", "Pt", "Pt", "Pt", "Pt", "Pt", "Pt", "Pt", "Pt", "Pt", "Pt", "Pt", "Pt", "Pt", "Pt", "Pt", "Pt", "Pt", "Pt", "Pt", "Pt", "Pt", "Pt", "Pt", "Pt", "Pt", "Pt", "Pt", "Pt", "Pt", "Pt", "Pt", "Pt", "Pt", "Pt", "Pt", "Pt", "Pt", "Pt", "Pt", "Pt", "Pt", "Pt", "Pt", "Pt", "Pt", "Pt", "Pt", "Pt", "Pt", "Pt", "Pt", "Pt", "Pt", "Pt", "Pt", "Pt", "Pt", "Pt", "Pt", "Pt", "Pt", "Pt", "Pt", "Pt", "Pt", "Pt", "Pt", "Pt", "Pt", "Pt"], "cartesian_positions_angstrom": [[3.225, 8.477, -17.714], [3.304, 0.333, -17.727], [0.521, 0.3, -17.714], [0.452, 3.073, -17.71], [3.271, 3.085, -17.709], [3.142, 5.785, -17.689], [6.085, 0.338, -17.688], [6.08, 8.444, -17.633], [3.35, 11.156, -17.648], [6.029, 3.031, -17.644], [0.557, 11.084, -17.605], [5.97, 5.811, -17.619], [0.413, 5.791, -17.63], [6.125, 11.206, -17.595], [0.498, 8.394, -17.589], [1.888, 1.787, -15.796], [1.936, 12.425, -15.713], [4.303, 7.134, -15.695], [7.453, 4.488, -15.702], [4.733, 9.797, -15.658], [4.529, 4.478, -15.674], [4.691, 1.767, -15.627], [7.431, 1.727, -15.621], [7.6, 9.656, -15.614], [4.739, 12.531, -15.595], [1.82, 4.49, -15.602], [7.483, 12.456, -15.575], [2.007, 9.633, -15.46], [0.534, 6.75, -14.889], [2.474, 7.708, -14.35], [6.029, 4.816, -13.974], [6.16, 9.315, -13.885], [6.24, 7.064, -13.885], [7.909, 0.356, -13.782], [4.228, 0.408, -13.762], [0.376, 3.198, -13.586], [0.472, 10.979, -13.576], [3.48, 11.054, -13.574], [3.325, 3.211, -13.559], [1.894, 0.398, -13.515], [0.02, 6.76, -12.036], [4.38, 6.798, -11.757], [4.032, 4.21, -11.383], [-0.004, 4.192, -11.362], [4.117, 11.007, -11.196], [0.043, 11.02, -11.162], [0.071, -0.007, -11.128], [4.204, 13.525, -11.107], [2.137, 7.469, -10.542], [6.407, 7.497, -10.321], [6.18, 3.462, -10.265], [6.251, 9.992, -10.228], [6.296, 0.907, -10.132], [2.083, 9.942, -10.078], [2.132, 0.948, -10.08], [2.021, 3.53, -10.018], [2.1, 6.844, -8.021], [6.282, 6.794, -7.867], [6.248, 10.96, -7.838], [6.233, 4.226, -7.836], [2.083, 10.943, -7.749], [6.259, 13.508, -7.754], [2.089, 13.486, -7.726], [2.065, 4.3, -7.666], [4.197, 10.119, -6.589], [4.166, 7.574, -6.673], [4.182, 3.396, -6.606], [4.176, 0.835, -6.607], [-0.036, 10.126, -6.593], [0.042, 7.583, -6.661], [-0.056, 3.396, -6.606], [0.001, 0.835, -6.608], [0.0, 0.003, -4.214], [0.0, 11.004, -4.214], [0.0, 6.781, -4.214], [0.0, 4.226, -4.214], [4.17, 0.003, -4.214], [4.17, 11.004, -4.214], [4.17, 6.781, -4.214], [4.17, 4.226, -4.214], [6.256, 10.169, -3.01], [6.256, 7.615, -3.01], [6.256, 3.392, -3.01], [6.256, 0.837, -3.01], [2.085, 10.169, -3.01], [2.085, 7.615, -3.01], [2.085, 3.392, -3.01], [2.085, 0.837, -3.01], [2.085, 0.003, -0.602], [2.085, 11.004, -0.602], [2.085, 6.781, -0.602], [2.085, 4.226, -0.602], [6.256, 0.003, -0.602], [6.256, 11.004, -0.602], [6.256, 6.781, -0.602], [6.256, 4.226, -0.602], [0.0, 10.169, 0.602], [0.0, 7.615, 0.602], [0.0, 3.392, 0.602], [0.0, 0.837, 0.602], [4.17, 10.169, 0.602], [4.17, 7.615, 0.602], [4.17, 3.392, 0.602], [4.17, 0.837, 0.602], [4.17, 0.003, 3.01], [4.17, 11.004, 3.01], [4.17, 6.781, 3.01], [4.17, 4.226, 3.01], [0.0, 0.003, 3.01], [0.0, 11.004, 3.01], [0.0, 6.781, 3.01], [0.0, 4.226, 3.01], [2.085, 10.169, 4.214], [2.085, 7.615, 4.214], [2.085, 3.392, 4.214], [2.085, 0.837, 4.214], [6.256, 10.169, 4.214], [6.256, 7.615, 4.214], [6.256, 3.392, 4.214], [6.256, 0.837, 4.214], [6.296, -0.038, 6.576], [6.252, 10.961, 6.648], [6.185, 6.737, 6.59], [6.289, 4.187, 6.684], [2.069, -0.024, 6.582], [2.115, 10.978, 6.628], [2.05, 6.744, 6.575], [2.108, 4.198, 6.649], [4.187, 0.865, 7.661], [8.349, 0.83, 7.789], [0.029, 10.112, 7.769], [8.294, 7.562, 7.756], [4.172, 10.1, 7.838], [4.106, 7.552, 7.831], [0.055, 3.384, 7.9], [4.182, 3.414, 7.886], [4.22, -0.011, 9.972], [-0.002, 6.592, 10.072], [0.042, -0.015, 10.166], [0.08, 11.011, 10.152], [3.997, 6.647, 10.21], [4.171, 11.003, 10.258], [4.146, 4.126, 10.377], [0.24, 4.091, 10.393], [6.186, 7.611, 11.116], [6.297, 10.182, 11.284], [6.249, 0.801, 11.273], [2.187, 0.73, 11.279], [6.354, 3.37, 11.331], [1.919, 7.656, 11.377], [2.084, 10.18, 11.46], [2.265, 3.226, 12.007], [0.468, 7.544, 13.445], [5.768, 13.274, 13.458], [5.464, 7.555, 13.459], [2.763, 13.361, 13.488], [7.473, 10.498, 13.568], [6.855, 4.529, 13.783], [0.098, 1.535, 13.946], [2.97, 5.356, 13.932], [2.851, 10.271, 14.153], [2.887, 3.262, 14.725], [0.208, 3.563, 14.977], [5.546, 3.419, 15.227], [7.137, 6.213, 15.31], [7.122, 8.983, 15.282], [4.298, 11.76, 15.321], [7.086, 11.812, 15.414], [4.262, 0.99, 15.507], [4.338, 8.964, 15.459], [1.521, 6.104, 15.52], [4.403, 6.133, 15.53], [1.506, 11.748, 15.509], [6.962, 1.011, 15.575], [1.536, 0.97, 15.606], [1.543, 8.933, 15.563], [5.735, 7.629, 17.378], [0.138, 7.567, 17.395], [5.658, 13.042, 17.441], [0.147, 4.869, 17.514], [2.888, 2.255, 17.553], [0.102, 13.042, 17.506], [5.704, 10.342, 17.461], [2.942, 4.872, 17.557], [2.884, 13.103, 17.554], [5.75, 4.91, 17.57], [0.103, 2.239, 17.612], [0.117, 10.314, 17.517], [5.637, 2.219, 17.619], [2.949, 7.587, 17.55], [2.944, 10.362, 17.557], [7.084, 3.561, 19.578], [7.038, 0.817, 19.583], [7.061, 11.674, 19.509], [7.091, 8.97, 19.484], [7.104, 6.283, 19.521], [4.284, 3.559, 19.578], [4.26, 0.825, 19.597], [4.295, 11.688, 19.536], [4.326, 8.987, 19.509], [4.332, 6.282, 19.557], [1.526, 3.552, 19.571], [1.474, 0.828, 19.61], [1.505, 11.685, 19.555], [1.518, 8.967, 19.519], [1.525, 6.27, 19.557], [5.662, 2.194, 21.599], [5.651, 13.031, 21.571], [5.684, 10.324, 21.543], [5.712, 7.63, 21.523], [5.708, 4.918, 21.579], [2.88, 2.199, 21.627], [2.865, 13.038, 21.6], [2.905, 10.325, 21.571], [2.921, 7.617, 21.542], [2.926, 4.904, 21.61], [0.111, 2.192, 21.616], [0.085, 13.029, 21.602], [0.132, 10.323, 21.551], [0.14, 7.62, 21.537], [0.159, 4.907, 21.592], [4.229, 0.842, 23.625], [4.272, 11.687, 23.584], [4.306, 8.963, 23.558], [4.329, 6.255, 23.59], [4.323, 3.553, 23.625], [1.464, 0.835, 23.668], [1.476, 11.671, 23.613], [1.524, 8.961, 23.579], [1.549, 6.254, 23.613], [1.538, 3.558, 23.66], [7.038, 0.835, 23.63], [7.052, 11.662, 23.571], [7.089, 8.969, 23.559], [7.115, 6.275, 23.588], [7.109, 3.581, 23.599]]}, "structure_relaxed_in_r2scan": {"lattice_angstrom": [[8.341, 0.0, 0.0], [0.0, 13.555, 0.0], [2.452, -6.291, 43.297]], "species": ["Pt", "Pt", "Pt", "Pt", "Pt", "Pt", "Pt", "Pt", "Pt", "Pt", "Pt", "Pt", "Pt", "Pt", "Pt", "Pt", "Pt", "Pt", "Pt", "Pt", "Pt", "Pt", "Pt", "Pt", "Pt", "Pt", "Pt", "Pt", "Pt", "S", "S", "S", "Pt", "S", "S", "Cd", "Cd", "Cd", "Cd", "Pt", "Cd", "Cd", "S", "S", "S", "S", "Cd", "Cd", "S", "S", "Cd", "Cd", "S", "Cd", "S", "Cd", "Cd", "Cd", "S", "S", "S", "Cd", "Cd", "S", "Cd", "S", "Cd", "S", "Cd", "S", "Cd", "S", "Cd", "S", "Cd", "S", "Cd", "S", "Cd", "S", "Cd", "S", "Cd", "S", "Cd", "S", "Cd", "S", "Cd", "S", "Cd", "S", "Cd", "S", "Cd", "S", "Cd", "S", "Cd", "S", "Cd", "S", "Cd", "S", "Cd", "S", "Cd", "S", "Cd", "S", "Cd", "S", "Cd", "S", "Cd", "S", "Cd", "S", "Cd", "S", "Cd", "S", "Cd", "S", "Cd", "S", "Cd", "S", "S", "S", "Cd", "S", "Cd", "S", "Cd", "Cd", "Cd", "Cd", "Cd", "S", "Cd", "S", "S", "S", "S", "Cd", "S", "S", "Cd", "S", "Cd", "Cd", "Cd", "Cd", "Cd", "Cd", "S", "S", "S", "S", "S", "Pt", "Pt", "Pt", "Pt", "Pt", "Pt", "Pt", "Pt", "Pt", "Pt", "Pt", "Pt", "Pt", "Pt", "Pt", "Pt", "Pt", "Pt", "Pt", "Pt", "Pt", "Pt", "Pt", "Pt", "Pt", "Pt", "Pt", "Pt", "Pt", "Pt", "Pt", "Pt", "Pt", "Pt", "Pt", "Pt", "Pt", "Pt", "Pt", "Pt", "Pt", "Pt", "Pt", "Pt", "Pt", "Pt", "Pt", "Pt", "Pt", "Pt", "Pt", "Pt", "Pt", "Pt", "Pt", "Pt", "Pt", "Pt", "Pt", "Pt", "Pt", "Pt", "Pt", "Pt", "Pt", "Pt", "Pt", "Pt", "Pt", "Pt", "Pt", "Pt", "Pt", "Pt", "Pt"], "cartesian_positions_angstrom": [[3.202, 8.486, -17.744], [3.273, 0.342, -17.72], [0.482, 0.318, -17.722], [0.438, 3.096, -17.763], [3.266, 3.105, -17.759], [3.146, 5.796, -17.735], [6.052, 0.36, -17.705], [6.056, 8.464, -17.64], [3.308, 11.156, -17.703], [6.018, 3.044, -17.639], [0.504, 11.107, -17.682], [5.974, 5.832, -17.615], [0.452, 5.823, -17.628], [6.068, 11.231, -17.62], [0.5, 8.407, -17.601], [1.88, 1.792, -15.852], [1.884, 12.439, -15.766], [4.219, 7.133, -15.678], [7.496, 4.49, -15.736], [4.669, 9.804, -15.68], [4.501, 4.48, -15.694], [4.669, 1.77, -15.596], [7.407, 1.746, -15.626], [7.589, 9.714, -15.67], [4.705, 12.539, -15.596], [1.829, 4.478, -15.606], [7.439, 12.47, -15.582], [1.958, 9.652, -15.482], [0.556, 6.701, -14.863], [2.448, 7.734, -14.363], [6.039, 4.801, -14.025], [6.146, 9.308, -13.956], [6.238, 7.054, -13.934], [7.816, 0.367, -13.811], [4.145, 0.405, -13.77], [0.395, 3.168, -13.608], [0.445, 11.019, -13.61], [3.433, 11.065, -13.607], [3.317, 3.221, -13.57], [1.806, 0.416, -13.564], [0.022, 6.758, -12.061], [4.417, 6.792, -11.78], [4.057, 4.206, -11.369], [0.017, 4.185, -11.362], [4.117, 11.035, -11.219], [0.054, 11.049, -11.172], [0.242, 0.039, -11.152], [4.253, 13.554, -11.104], [2.164, 7.478, -10.54], [6.428, 7.517, -10.314], [6.206, 3.427, -10.267], [6.256, 10.017, -10.269], [6.393, 0.877, -10.159], [2.09, 9.964, -10.098], [2.232, 0.97, -9.962], [2.041, 3.531, -10.018], [2.105, 6.854, -8.029], [6.286, 6.791, -7.882], [6.249, 10.96, -7.85], [6.238, 4.227, -7.84], [2.086, 10.933, -7.742], [6.287, 13.505, -7.783], [2.116, 13.468, -7.662], [2.068, 4.317, -7.659], [4.206, 10.114, -6.597], [4.176, 7.575, -6.667], [4.184, 3.395, -6.617], [4.222, 0.838, -6.591], [-0.041, 10.121, -6.603], [0.044, 7.583, -6.657], [-0.048, 3.396, -6.617], [0.01, 0.838, -6.594], [0.0, 0.003, -4.214], [0.0, 11.004, -4.214], [0.0, 6.781, -4.214], [0.0, 4.226, -4.214], [4.17, 0.003, -4.214], [4.17, 11.004, -4.214], [4.17, 6.781, -4.214], [4.17, 4.226, -4.214], [6.256, 10.169, -3.01], [6.256, 7.615, -3.01], [6.256, 3.392, -3.01], [6.256, 0.837, -3.01], [2.085, 10.169, -3.01], [2.085, 7.615, -3.01], [2.085, 3.392, -3.01], [2.085, 0.837, -3.01], [2.085, 0.003, -0.602], [2.085, 11.004, -0.602], [2.085, 6.781, -0.602], [2.085, 4.226, -0.602], [6.256, 0.003, -0.602], [6.256, 11.004, -0.602], [6.256, 6.781, -0.602], [6.256, 4.226, -0.602], [0.0, 10.169, 0.602], [0.0, 7.615, 0.602], [0.0, 3.392, 0.602], [0.0, 0.837, 0.602], [4.17, 10.169, 0.602], [4.17, 7.615, 0.602], [4.17, 3.392, 0.602], [4.17, 0.837, 0.602], [4.17, 0.003, 3.01], [4.17, 11.004, 3.01], [4.17, 6.781, 3.01], [4.17, 4.226, 3.01], [0.0, 0.003, 3.01], [0.0, 11.004, 3.01], [0.0, 6.781, 3.01], [0.0, 4.226, 3.01], [2.085, 10.169, 4.214], [2.085, 7.615, 4.214], [2.085, 3.392, 4.214], [2.085, 0.837, 4.214], [6.256, 10.169, 4.214], [6.256, 7.615, 4.214], [6.256, 3.392, 4.214], [6.256, 0.837, 4.214], [6.276, -0.038, 6.586], [6.215, 10.967, 6.645], [6.154, 6.748, 6.601], [6.222, 4.202, 6.661], [2.051, -0.025, 6.592], [2.093, 10.982, 6.626], [2.017, 6.746, 6.582], [2.059, 4.206, 6.633], [4.167, 0.865, 7.671], [8.33, 0.835, 7.787], [-0.004, 10.127, 7.775], [8.263, 7.581, 7.75], [4.142, 10.114, 7.874], [4.067, 7.567, 7.828], [-0.014, 3.39, 7.87], [4.125, 3.414, 7.893], [4.187, -0.005, 9.998], [-0.106, 6.64, 10.091], [-0.004, -0.011, 10.18], [0.017, 11.014, 10.152], [3.914, 6.663, 10.216], [4.118, 11.006, 10.293], [4.009, 4.141, 10.357], [0.08, 4.126, 10.313], [6.086, 7.642, 11.118], [6.248, 10.216, 11.364], [6.211, 0.844, 11.274], [2.149, 0.699, 11.292], [6.215, 3.433, 11.356], [1.838, 7.661, 11.384], [2.003, 10.191, 11.5], [2.073, 3.239, 11.94], [0.516, 7.517, 13.532], [5.803, 13.331, 13.492], [5.518, 7.53, 13.507], [2.8, 13.408, 13.535], [7.547, 10.5, 13.563], [6.806, 4.482, 13.785], [0.147, 1.545, 14.012], [3.037, 5.294, 14.03], [2.859, 10.272, 14.203], [3.1, 3.119, 14.578], [0.562, 3.734, 14.269], [5.636, 3.368, 15.321], [7.11, 6.157, 15.33], [7.173, 8.975, 15.264], [4.35, 11.754, 15.291], [7.128, 11.846, 15.383], [4.312, 0.953, 15.605], [4.373, 8.98, 15.468], [1.506, 6.04, 15.551], [4.393, 6.193, 15.606], [1.545, 11.755, 15.584], [6.994, 1.058, 15.602], [1.593, 0.975, 15.648], [1.578, 8.943, 15.632], [5.746, 7.644, 17.423], [0.146, 7.551, 17.414], [5.718, 13.019, 17.49], [0.12, 4.849, 17.532], [2.923, 2.287, 17.588], [0.141, 13.054, 17.533], [5.748, 10.343, 17.457], [2.925, 4.877, 17.6], [2.94, 13.107, 17.597], [5.737, 4.902, 17.595], [0.135, 2.252, 17.626], [0.132, 10.313, 17.538], [5.68, 2.198, 17.708], [2.95, 7.588, 17.607], [3.007, 10.365, 17.597], [7.105, 3.568, 19.617], [7.089, 0.81, 19.611], [7.103, 11.664, 19.537], [7.117, 8.972, 19.493], [7.11, 6.296, 19.53], [4.291, 3.564, 19.626], [4.291, 0.822, 19.612], [4.347, 11.686, 19.582], [4.365, 8.994, 19.548], [4.341, 6.284, 19.593], [1.535, 3.562, 19.595], [1.51, 0.844, 19.621], [1.546, 11.694, 19.561], [1.548, 8.98, 19.539], [1.524, 6.272, 19.58], [5.69, 2.191, 21.592], [5.703, 13.025, 21.584], [5.733, 10.322, 21.58], [5.735, 7.635, 21.544], [5.712, 4.927, 21.58], [2.897, 2.202, 21.621], [2.895, 13.043, 21.592], [2.936, 10.334, 21.583], [2.932, 7.624, 21.559], [2.92, 4.907, 21.619], [0.144, 2.203, 21.619], [0.134, 13.024, 21.607], [0.165, 10.319, 21.552], [0.152, 7.63, 21.542], [0.155, 4.934, 21.59], [4.265, 0.844, 23.583], [4.294, 11.701, 23.561], [4.323, 8.966, 23.565], [4.33, 6.25, 23.577], [4.323, 3.542, 23.597], [1.507, 0.84, 23.658], [1.5, 11.694, 23.618], [1.537, 8.968, 23.565], [1.543, 6.257, 23.595], [1.527, 3.551, 23.654], [7.083, 0.841, 23.607], [7.115, 11.671, 23.58], [7.11, 8.966, 23.57], [7.111, 6.275, 23.588], [7.127, 3.573, 23.574]]}}, {"contact_face": "(111)", "contact_strains_percent": [-0.2, -6.4], "area_angstrom2": 56.5, "formula": "Cd32Pt54S32", "electron_barrier_eV": 0.57, "hole_barrier_eV": 1.6, "interface_energy_J_per_m2": 0.69, "rough_electron_barriers_at_the_semiconductors_upper_and_lower_faces_from_the_field_in_its_middle_eV": [0.71, 0.43], "k_mesh": [4, 4, 1], "largest_force_eV_per_angstrom": 0.048, "relaxation_settled": true, "thickest_mixed_layer_angstrom": 0.0, "contact_atoms": 54, "contact_atoms_over_3.6_angstrom_from_the_semiconductors": 36, "structure_from_the_learned_potential": {"lattice_angstrom": [[4.17, 6.778, 0.0], [-4.17, 6.778, 0.0], [-1.031, -0.112, 43.123]], "species": ["Pt", "Pt", "Pt", "Pt", "Pt", "Pt", "Pt", "Pt", "Pt", "Pt", "Pt", "Pt", "Pt", "Pt", "Pt", "Pt", "Pt", "Pt", "S", "S", "Cd", "Cd", "Cd", "Cd", "S", "S", "S", "S", "Cd", "Cd", "Cd", "Cd", "S", "S", "Cd", "S", "Cd", "S", "Cd", "S", "Cd", "S", "Cd", "S", "Cd", "S", "Cd", "S", "Cd", "S", "Cd", "S", "Cd", "S", "Cd", "S", "Cd", "S", "Cd", "S", "Cd", "S", "Cd", "S", "Cd", "S", "S", "S", "Cd", "Cd", "Cd", "Cd", "S", "S", "S", "S", "Cd", "Cd", "Cd", "Cd", "S", "S", "Pt", "Pt", "Pt", "Pt", "Pt", "Pt", "Pt", "Pt", "Pt", "Pt", "Pt", "Pt", "Pt", "Pt", "Pt", "Pt", "Pt", "Pt", "Pt", "Pt", "Pt", "Pt", "Pt", "Pt", "Pt", "Pt", "Pt", "Pt", "Pt", "Pt", "Pt", "Pt", "Pt", "Pt", "Pt", "Pt"], "cartesian_positions_angstrom": [[2.387, 4.934, -17.671], [-0.354, 0.465, -17.965], [-3.096, 4.966, -17.615], [-1.773, 2.741, -18.626], [-0.389, 9.532, -18.593], [0.978, 7.255, -17.961], [-0.394, 4.973, -17.559], [1.025, 2.744, -18.621], [-1.765, 7.275, -17.855], [2.484, 7.142, -15.614], [-0.331, 2.569, -16.215], [-0.339, 11.639, -15.374], [-1.774, 4.524, -14.998], [1.025, 4.765, -15.235], [0.952, 9.304, -16.148], [-1.774, 9.281, -16.055], [-3.421, 7.377, -14.597], [-0.402, 7.509, -14.536], [1.445, 6.41, -13.734], [-1.905, 6.157, -13.496], [0.341, 9.85, -13.451], [0.051, 2.933, -13.438], [4.116, 6.788, -11.884], [-0.079, 6.63, -11.262], [0.002, 4.064, -11.219], [-0.004, 10.997, -11.3], [2.108, 7.532, -10.357], [-2.198, 7.533, -10.27], [-2.131, 3.294, -10.091], [-2.032, 10.05, -10.103], [2.109, 6.764, -7.885], [-2.115, 6.75, -7.837], [-2.095, 4.193, -7.746], [2.102, 4.211, -7.764], [0.013, 3.375, -6.594], [-0.013, 0.821, -6.635], [-0.005, 10.112, -6.574], [0.005, 7.562, -6.669], [0.0, 0.003, -4.214], [0.0, 11.004, -4.214], [0.0, 6.781, -4.214], [0.0, 4.226, -4.214], [2.085, 3.392, -3.01], [-2.085, 7.615, -3.01], [-2.085, 3.392, -3.01], [2.085, 7.615, -3.01], [-2.085, 6.781, -0.602], [-2.085, 4.226, -0.602], [2.085, 6.781, -0.602], [2.085, 4.226, -0.602], [0.0, 10.169, 0.602], [0.0, 7.615, 0.602], [0.0, 3.392, 0.602], [0.0, 0.837, 0.602], [0.0, 6.781, 3.01], [0.0, 4.226, 3.01], [0.0, 0.003, 3.01], [0.0, 11.004, 3.01], [-2.085, 3.392, 4.214], [2.085, 7.615, 4.214], [2.085, 3.392, 4.214], [-2.085, 7.615, 4.214], [2.097, 6.736, 6.586], [2.09, 4.186, 6.652], [-2.097, 6.736, 6.586], [-2.086, 4.186, 6.652], [-0.0, 7.616, 7.702], [0.0, 0.805, 7.771], [0.002, 3.357, 7.858], [0.002, 10.169, 7.905], [0.002, 6.72, 10.035], [0.003, 13.456, 10.138], [0.0, 4.171, 10.294], [0.001, 10.936, 10.338], [2.064, 7.586, 11.226], [-2.061, 7.585, 11.229], [2.025, 3.431, 11.679], [-2.025, 3.431, 11.679], [-1.844, 6.273, 13.317], [1.855, 6.272, 13.314], [0.002, 9.404, 13.401], [0.004, 1.985, 13.626], [0.001, 4.141, 14.28], [-1.479, 10.679, 14.539], [1.484, 10.678, 14.542], [0.002, 8.072, 15.182], [2.718, 8.23, 15.265], [-2.713, 8.23, 15.27], [0.001, 12.712, 15.8], [1.393, 5.84, 15.955], [-1.391, 5.843, 15.963], [0.004, 10.291, 17.081], [1.383, 3.478, 17.185], [-1.38, 3.479, 17.182], [1.39, 7.964, 17.676], [-1.382, 7.968, 17.682], [0.004, 1.161, 17.735], [-2.785, 5.628, 18.345], [2.799, 5.62, 18.328], [0.003, 5.627, 18.361], [-2.767, 7.671, 20.185], [-1.394, 5.357, 20.785], [-0.003, 3.193, 19.635], [0.012, 12.137, 20.769], [1.372, 9.98, 19.607], [2.776, 7.668, 20.164], [-1.38, 9.977, 19.62], [-0.002, 7.669, 20.17], [1.394, 5.348, 20.749], [-0.008, 14.173, 22.652], [1.39, 11.884, 23.199], [2.767, 9.696, 22.046], [-1.389, 11.863, 23.126], [-0.01, 9.693, 22.052], [1.391, 7.398, 22.614], [-2.792, 9.689, 22.074], [-1.395, 7.403, 22.666], [-0.008, 5.091, 23.142]]}, "structure_relaxed_in_r2scan": {"lattice_angstrom": [[4.17, 6.778, 0.0], [-4.17, 6.778, 0.0], [-1.045, -0.148, 43.135]], "species": ["Pt", "Pt", "Pt", "Pt", "Pt", "Pt", "Pt", "Pt", "Pt", "Pt", "Pt", "Pt", "Pt", "Pt", "Pt", "Pt", "Pt", "Pt", "S", "S", "Cd", "Cd", "Cd", "Cd", "S", "S", "S", "S", "Cd", "Cd", "Cd", "Cd", "S", "S", "Cd", "S", "Cd", "S", "Cd", "S", "Cd", "S", "Cd", "S", "Cd", "S", "Cd", "S", "Cd", "S", "Cd", "S", "Cd", "S", "Cd", "S", "Cd", "S", "Cd", "S", "Cd", "S", "Cd", "S", "Cd", "S", "S", "S", "Cd", "Cd", "Cd", "Cd", "S", "S", "S", "S", "Cd", "Cd", "Cd", "Cd", "S", "S", "Pt", "Pt", "Pt", "Pt", "Pt", "Pt", "Pt", "Pt", "Pt", "Pt", "Pt", "Pt", "Pt", "Pt", "Pt", "Pt", "Pt", "Pt", "Pt", "Pt", "Pt", "Pt", "Pt", "Pt", "Pt", "Pt", "Pt", "Pt", "Pt", "Pt", "Pt", "Pt", "Pt", "Pt", "Pt", "Pt"], "cartesian_positions_angstrom": [[2.369, 4.938, -17.7], [-0.362, 0.45, -18.026], [-3.094, 4.966, -17.614], [-1.785, 2.742, -18.645], [-0.394, 9.543, -18.608], [0.981, 7.237, -18.008], [-0.417, 4.957, -17.581], [1.012, 2.754, -18.648], [-1.774, 7.254, -17.927], [2.552, 7.036, -15.645], [-0.338, 2.506, -16.226], [-0.355, 11.489, -15.444], [-1.773, 4.476, -15.019], [0.993, 4.715, -15.297], [0.965, 9.194, -16.151], [-1.763, 9.169, -16.116], [-3.403, 7.464, -14.534], [-0.398, 7.564, -14.417], [1.439, 6.35, -13.801], [-1.928, 6.123, -13.527], [0.446, 9.908, -13.419], [0.01, 3.008, -13.409], [4.116, 6.833, -11.89], [-0.096, 6.714, -11.336], [0.008, 4.145, -11.18], [-0.004, 11.042, -11.263], [2.099, 7.577, -10.37], [-2.204, 7.559, -10.255], [-2.123, 3.34, -10.068], [-2.036, 10.071, -10.093], [2.112, 6.775, -7.914], [-2.11, 6.757, -7.838], [-2.09, 4.21, -7.716], [2.107, 4.229, -7.748], [0.021, 3.369, -6.593], [-0.014, 0.825, -6.636], [-0.005, 10.105, -6.573], [0.012, 7.565, -6.667], [0.0, 0.003, -4.214], [0.0, 11.004, -4.214], [0.0, 6.781, -4.214], [0.0, 4.226, -4.214], [2.085, 3.392, -3.01], [-2.085, 7.615, -3.01], [-2.085, 3.392, -3.01], [2.085, 7.615, -3.01], [-2.085, 6.781, -0.602], [-2.085, 4.226, -0.602], [2.085, 6.781, -0.602], [2.085, 4.226, -0.602], [0.0, 10.169, 0.602], [0.0, 7.615, 0.602], [0.0, 3.392, 0.602], [0.0, 0.837, 0.602], [0.0, 6.781, 3.01], [0.0, 4.226, 3.01], [0.0, 0.003, 3.01], [0.0, 11.004, 3.01], [-2.085, 3.392, 4.214], [2.085, 7.615, 4.214], [2.085, 3.392, 4.214], [-2.085, 7.615, 4.214], [2.099, 6.736, 6.589], [2.092, 4.195, 6.645], [-2.093, 6.736, 6.588], [-2.085, 4.195, 6.645], [0.003, 7.628, 7.696], [0.003, 0.818, 7.761], [0.003, 3.363, 7.855], [0.004, 10.176, 7.904], [0.006, 6.75, 10.04], [0.008, 13.477, 10.132], [0.007, 4.2, 10.275], [0.009, 10.954, 10.33], [2.075, 7.622, 11.228], [-2.06, 7.617, 11.234], [2.03, 3.476, 11.69], [-2.012, 3.481, 11.7], [-1.832, 6.353, 13.36], [1.841, 6.361, 13.349], [0.009, 9.427, 13.432], [0.008, 1.975, 13.689], [0.006, 4.17, 14.208], [-1.49, 10.735, 14.502], [1.506, 10.727, 14.523], [0.006, 8.098, 15.218], [2.728, 8.225, 15.33], [-2.708, 8.225, 15.33], [0.006, 12.71, 15.821], [1.369, 5.808, 15.964], [-1.356, 5.812, 15.988], [0.014, 10.256, 17.082], [1.388, 3.448, 17.212], [-1.368, 3.44, 17.217], [1.393, 7.93, 17.704], [-1.37, 7.938, 17.71], [0.013, 1.15, 17.769], [-2.776, 5.607, 18.345], [2.812, 5.602, 18.324], [0.02, 5.614, 18.388], [-2.766, 7.657, 20.192], [-1.394, 5.344, 20.788], [-0.018, 3.179, 19.658], [0.012, 12.137, 20.756], [1.355, 9.962, 19.612], [2.774, 7.653, 20.172], [-1.392, 9.964, 19.623], [-0.006, 7.654, 20.181], [1.404, 5.343, 20.746], [-0.026, 14.165, 22.641], [1.364, 11.855, 23.19], [2.727, 9.686, 22.039], [-1.404, 11.853, 23.117], [-0.045, 9.68, 22.049], [1.366, 7.385, 22.614], [-2.816, 9.676, 22.057], [-1.419, 7.385, 22.662], [-0.025, 5.068, 23.132]]}}], "notes_on_the_results": {"notes": ["at electron barriers under 0.18 eV the Fermi level is inside r²SCAN's own conduction band, whose electrons may hold the barrier up", "the search could add or remove atoms at the chemical potentials given, as if from a reservoir, and the interface energy includes what that gained; had the two crystals been their only source, with pure elements left over, the same cells would give 0.81 J/m², or less if those elements reacted in turn", "in cell 2 the thin contact has sheared, changed its structure or lost its order, as most atoms in its middle have left its crystal's sites, and the interface energy includes what that gained", "the calculated gap is 0.2 to 0.4 eV narrower than the measured one"]}, "run_times": ["structure search with the learned potential PET-MAD, 2 runs (118 to 236 atoms): 782 to 1,186 s each on 16 vCPUs (AMD EPYC).", "r²SCAN relaxation in our DFT code (236 atoms): 943 s on 60 vCPUs (Intel Xeon).", "r²SCAN single point in our DFT code (236 atoms): 2,163 s on 60 vCPUs (Intel Xeon).", "r²SCAN relaxation in our DFT code (118 atoms): 369 s on 16 vCPUs (Intel Xeon).", "r²SCAN single point in our DFT code (118 atoms): 243 s on 16 vCPUs (AMD EPYC)."]}